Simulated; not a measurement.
{"property": "adsorption energy", "adsorbate": "W(CO)6", "adsorbate_name": "hexacarbonyltungsten", "adsorbate_formula": "C6O6W", "surface": "TiN(111), with a full layer of NH in the places of the next N", "series": ["Adsorption of the metal carbonyls on TiN(111), with a full layer of NH in the places of the next N, changing the metal", "Adsorption of compounds of W on TiN(111), with a full layer of NH in the places of the next N, changing the ligands", "Adsorption of W(CO)6 on NHx-ended nitrides, changing the nitride", "Adsorption of W(CO)6 on TiN(111), changing how the surface is ended"], "definition": "The energy of the slab with one adsorbate, less those of the relaxed clean slab and the free adsorbate, so that a negative one means binding. It has no zero-point, thermal or spin–orbit term.", "method": "Plane-wave PAW DFT, with a dipole correction and Gaussian smearing of 0.2 eV, extrapolated to none. r²SCAN+rVV10 relaxed the slabs at a cutoff of 570 eV with a shifted 2×2 mesh, and their energies are single points with a shifted 3×3 mesh. rev-vdW-DF2 and vdW-DF2 each relaxed the lowest structure and its references again, with no search of its own (so a looser form may be lower in it) and with the slab scaled to its own lattice, at 510 eV (570 for vdW-DF2). The free adsorbate is in a box, at Γ with 0.01 eV of smearing, relaxed from a conformer that the learned potential OrbMol chose. The DFT code's cutoffs are the middle of a smooth edge, and its single points have its search for lower electronic states. The slab's runs have no spin, and that with the adsorbate was tested for a magnetic state.", "slab": "The slab was cut from the bulk crystal, with 7 atomic layers, of which 4 are Ti. The lowest 3 are held at the bulk's places. A held layer of O covers its back. Its cell has 48 Ti, 48 N, 12 H and 12 O, and one adsorbate on one side, which is 1.08 per nm².", "search": "The learned potential PET-MAD with D3 and another learned potential proposed poses from 240 starts and 64 further moves. DFT took a few steps in 10 trials, and went on to relax 4. The search was for the whole molecule, and didn't look for its reactions, whose products may lie much lower. Starts were put in contact, so a barrier may lie between the gas and a structure here.", "known_errors": "This sort of face wasn't checked against measurements. On others r²SCAN+rVV10 mostly bound small adsorbates too strongly, with mean errors of 23% for atoms, radicals and CO on bare metals, 31% for other molecules there and 41% on bare conducting compounds. Against the RPA on its own structures, on Cu, Ru, Mo and TiN, r²SCAN+rVV10 bound molecules more strongly by 0.42 eV on average (44%, in 38 cases), and atoms and radicals by 0.45 eV (12%, in 17). rev-vdW-DF2 did so by 21% and 13%. In 70 random cases, two searches that were at least as thorough as this one differed by over 0.05 eV in five (by up to 1.2 eV, or about 50%), and in a sixth only one of them found a minimum with the molecule whole. So a lower structure is missed in a few per cent or more. In 25 cases, 1.3 to 2 times the area moved the energy by 0.02 eV on average (1%), and 0.19 at most. On ten metallic faces two more held layers moved CO's and O's energies by 0.06 eV on average (2%), and by 0.13 at most.", "notes": ["The full, ordered layer is an idealised ending."], "adsorption_energy_eV": {"r²SCAN+rVV10": -0.47, "rev-vdW-DF2": -0.38, "vdW-DF2": -0.43}, "agreement": "The 3 functionals agree on the sign. They span 0.09 eV, or 19% of r²SCAN+rVV10's value.", "in_r²SCAN+rVV10": {"geometry": {"about": "A bond here is a distance within 0.4 Å of the sum of two covalent radii, or 0.3 Å with H.", "binding": "No atom of it is within bonding distance of the surface, and it has no ordinary hydrogen bond.", "pair_that_comes_nearest_to_a_bond_ang": {"adsorbate O to surface H": 2.44}, "height_of_its_lowest_O_over_the_outermost_N_ang": 2.95, "largest_move_in_the_slab_but_for_H_ang": {"N": 0.01}, "shortest_distance_to_its_periodic_images_ang": 6.16}, "parts_of_the_energy_eV": {"straining_the_slab": 0.01, "straining_the_adsorbate": 0.02, "between_its_periodic_images_without_the_slab": -0.01, "joining_the_two_in_those_shapes": -0.49}, "rVV10's_term_within_the_whole_eV": -0.37, "bader_charges_e": {"net_on_the_adsorbate's_atoms": -0.16}, "dipole_of_the_free_adsorbate_debye": 0.0, "work_function_clean_and_covered_eV": [2.49, 3.1], "other_relaxed_structures": [{"binding": "No atom of it is within bonding distance of the surface, and it has no ordinary hydrogen bond.", "energy_from_the_same_zero_eV": -0.44}], "structure": {"about": "In Å, from the slab's nearest atom, with z along the outward normal.", "cell_ang": [[10.347, 0.0, 0.0], [-5.174, 8.961, 0.0], [0.0, 0.0, 31.0]], "adsorbate": ["W 2.62 -1.44 3.66", "C 3.48 0.03 2.53", "O 3.97 0.88 1.94", "C 1.79 0.01 4.84", "O 1.32 0.83 5.50", "C 4.29 -1.44 4.85", "O 5.23 -1.43 5.51", "C 0.91 -1.45 2.54", "O -0.08 -1.45 1.95", "C 3.47 -2.93 2.54", "O 3.96 -3.79 1.96", "C 1.79 -2.88 4.86", "O 1.32 -3.68 5.53"], "nearest_atoms_of_the_slab": ["H 0.00 0.00 0.00", "H 2.64 1.52 0.00", "H 5.21 -3.01 0.00", "H 5.21 0.04 0.00", "H 2.64 -4.49 0.00", "H 0.00 -2.97 0.00", "H 2.61 -1.48 0.01", "H 5.19 2.98 0.01", "H -2.54 -1.48 0.01", "H 5.19 -5.95 0.01", "N 2.62 1.51 -1.01", "N 0.03 0.02 -1.01", "N 5.21 0.02 -1.01", "N 5.21 -2.97 -1.01", "N 2.62 -4.46 -1.01", "N 0.03 -2.97 -1.01", "N 5.21 3.00 -1.01", "N -2.55 -1.47 -1.01", "N 5.21 -5.96 -1.01"]}}, "as_the_other_functionals_relaxed_it": {"rev-vdW-DF2": {"lattice_longer_by_percent": 0.1, "distance_from_its_O_to_H_ang": 2.46}, "vdW-DF2": {"lattice_longer_by_percent": 2.5, "distance_from_its_O_to_H_ang": 2.52}}, "orbital_levels_from_the_vacuum_eV": {"about": "An empty level within 1.2 eV of the vacuum is left out.", "r²SCAN+rVV10": {"free_adsorbate": {"highest_filled": -6.6, "lowest_empty": -2.74}}}, "runs_below": "They are those on the slab with its adsorbate, and any that ran out of memory. The references' had like inputs, and are left out with their warnings. The first steps were stopped after six on purpose, which the DFT code can call a failure.", "run_times": ["relaxations with a learned potential, and not DFT (133 atoms): 73 s on one shared H100.", "search for poses with the learned potential PET-MAD-S 1.6.0 and D3 (133 atoms): 1,174 s on 16 vCPUs (Intel Xeon).", "r²SCAN+rVV10 first steps from several poses in the DFT code, 3 runs (133 atoms): 686 to 1,397 s each on 8 vCPUs (AMD EPYC).", "r²SCAN+rVV10 relaxation, 2 runs (133 atoms): 88 to 267 s each on 8 vCPUs (AMD EPYC, Intel Xeon).", "r²SCAN+rVV10 single point (133 atoms): 1,648 s on 16 vCPUs (AMD EPYC).", "r²SCAN+rVV10 single point, 3 runs (133 atoms): 860 to 988 s each on 8 vCPUs (AMD EPYC).", "run in the DFT code that needed more memory: 398 s on 8 vCPUs (AMD EPYC).", "rev-vdW-DF2 relaxation (133 atoms): 651 s on 8 vCPUs (AMD EPYC).", "rev-vdW-DF2 single point (133 atoms): 227 s on 8 vCPUs (AMD EPYC).", "vdW-DF2 relaxation (133 atoms): 911 s on 8 vCPUs (AMD EPYC).", "vdW-DF2 single point (133 atoms): 113 s on 16 vCPUs (AMD EPYC)."]}